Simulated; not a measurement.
{"fragment": "SiH2OCH(CH3)2", "formula": "SiC3H9O", "face": "C49-TiSi₂(021)", "about": "Part of a network of reactions for the thermal atomic layer deposition of TiSi2 on itself. The slab was cut from the crystal at rev-vdW-DF2's lattice (a = 3.537, b = 13.585, c = 3.572 Å), and is 8.6 Å thick, with its lowest 56% of atoms held and Si outermost. In rev-vdW-DF2 it had the lowest surface energy, by only 0.1%, of 34 endings of 9 low-index faces that aren't polar, each in its smallest cell, at chemical potentials midway between those of the film's equilibria with its two neighbouring solids. In rev-vdW-DF2's tests of this slab with Cl, CO and an adatom, a finer k-mesh than the energies' moved an energy of adsorption by up to 0.010 eV (0.7%), a wider cell (where the site was the same) by 0.01 eV (0.8%), and more held layers by 0.04 eV (3.3%), where the percentages are of those energies' mean size. By rev-vdW-DF2's static energies this ending would take up more Si even at the film's Si-poor limit, so a lone fragment here binds to a face that would probably be partly covered. The solid TiSi2 of a cycle's reactions is the usual form, against which this one's static energy is -0.015 eV an atom in rev-vdW-DF2. The film is taken to be this form of the crystal, though it may grow in another, or be amorphous.", "method": "Plane-wave PAW DFT. rev-vdW-DF2 made the structures and vibrations, from starts that learned potentials proposed, and r²SCAN+rVV10, optB88-vdW and RPBE are single points on those structures. optB88-vdW is close kin to rev-vdW-DF2, so their agreement shows little, and RPBE has no dispersion, so it binds large fragments too weakly. A star marks what is adsorbed. Each fragment is alone in its cell on a clean face, where a film that grows is crowded and rough. Energies are electronic, with no zero-point energy unless they say so. The slab is Ti30Si60, with its lowest 50 atoms held, in a cell of 1.36 nm² by 27.5 Å, with a dipole correction. Its k-mesh is 2×2 shifted for structures and 3×3 for energies, which are extrapolated from a Gaussian smearing of 0.2 eV. Each energy had a search for lower electronic states. rev-vdW-DF2's also tested for a magnet, and the other methods have spin only where it found one. Free molecules and solids were relaxed in rev-vdW-DF2 too, in cells and meshes of their own, and each method has one cutoff for them and the slab. Atoms count as bonded within 1.22 times the sum of their covalent radii plus 0.1 Å, and hollows of different stacking aren't told apart. Wavenumbers are with the slab held still, so by the reduced mass the stretch of a bond to one of its atoms is too low, by up to about half where that atom is much the lighter.", "search": "The learned potential PET-MAD relaxed 112 starts, which were made by docking it at random sites. It then tried 96 changes to the lowest. Another learned potential relaxed 144 more starts. DFT relaxed 5 of the proposed structures.", "known_errors": ["Against 9 binding energies of H, O and small molecules on Ru, Rh and Ir, derived from measurements, the mean absolute error was 0.33 eV (29% of the mean size) in rev-vdW-DF2, 0.49 (43%) in r²SCAN+rVV10, 0.33 (29%) in optB88-vdW and 0.29 (25%) in RPBE. In rev-vdW-DF2, all of them were too strong. RPBE's error is mostly that of NH₃ and two alkanes, which it binds too weakly or not at all. In rev-vdW-DF2, 7 differences between them of over 0.2 eV (0.61 on average) were 25% off, and 100% had the right sign. So rev-vdW-DF2 missed our pass mark (0.2 eV and 25%, with differences under 50% off and 85% right in sign). Trends between faces are barely tested. No measured case had a halogen, a precursor or a large ligand, or was on Mo or a compound.", "A random 75 early fragments were searched again, about three times as hard and from another seed. In rev-vdW-DF2 that found a state over 0.1 eV lower (3% of a mean formation energy) in 6 of them, by at most 0.8 eV. The larger ones among them had had about 50 to 65 starts on PET-MAD, where later ones have 112."], "first_starts_that_became_something_else_on_PET-MAD": {"SiHOCH(CH3)2* + H*": 15, "CH3CH(CH3)O* + SiH2*": 2, "CH3CH(CH3)O* + SiH* + H*": 2}, "formation_energy_eV": {"reaction": "3 CH4(g) + H2O(g) + SiH4(g) → SiH2OCH(CH3)2* + 4.5 H2(g)", "rev-vdW-DF2": 0.28, "r²SCAN+rVV10": 0.43, "optB88-vdW": 0.21, "RPBE": 1.82, "range": "1.61 eV, 235% of their mean size (0.22 eV without RPBE)", "signs": "agree"}, "in_rev-vdW-DF2": {"bonded": "Si to 1 Si and 1 Ti; H to 1 Ti", "bonds_to_the_slab_Å": {"Si12–Si(s)": [2.32], "Si12–Ti(s)": [2.91], "H13–Ti(s)": [1.95]}, "own_bonds_Å": {"C1–C5": 1.52, "C5–C7": 1.52, "C5–O11": 1.45, "O11–Si12": 1.64, "Si12–H13": 1.57, "Si12–H14": 1.49}, "bader_charge_e": -0.07, "bader_charges_e": {"C1": 0.03, "C5": 0.47, "C7": 0.03, "O11": -1.35, "Si12": 2.06}, "work_function_eV": {"clean": 4.95, "with_it": 4.63}, "d_band_centre_of_the_bonded_atoms_when_clean_eV": 1.01, "largest_move_of_a_slab_atom_Å": 0.24, "wavenumbers_cm-1": "23 48 64 83 89 149 222 229 269 291 341 403 452 466 680 700 775 867 901 916 1010 1087 1128 1151 1159 1310 1328 1349 1365 1422 1427 1437 1449 1711 2171 2852 2937 2941 3001 3013 3014 3021", "poses_and_their_eV_above_it_on_the_structures_mesh": [["Si to 1 Si and 1 Ti; H to 1 Ti", 0.0], ["O to 1 Ti; Si to 1 Si", 0.06]], "structure_Å": "C1 0.00 0.00 3.48; H2 1.04 -0.36 3.55; H3 -0.42 0.05 4.50; H4 -0.58 -0.73 2.90; C5 -0.04 1.36 2.82; H6 0.36 1.28 1.79; C7 0.74 2.43 3.57; H8 0.35 2.55 4.59; H9 0.68 3.40 3.06; H10 1.80 2.14 3.64; O11 -1.43 1.78 2.74; Si12 -2.20 2.57 1.54; H13 -1.18 3.63 0.99; H14 -3.28 3.38 2.18; Ti(s) -1.12 3.59 -0.96; Si(s) -2.95 1.46 -0.36"}, "run_times": ["a search for a fragment's poses with the learned potential PET-MAD (104 atoms): 952 s on 16 vCPUs (AMD EPYC).", "relaxations with a learned potential, and not DFT (104 atoms): 25 s on one shared H100.", "rev-vdW-DF2 relaxation of a slab, 6 runs (90 to 104 atoms): 52 to 772 s each on 16 vCPUs (AMD EPYC, Intel Xeon).", "rev-vdW-DF2 single point on a slab, with a search for lower electronic states, 3 runs (90 to 104 atoms): 22 to 582 s each on 16 vCPUs (AMD EPYC, Intel Xeon).", "r²SCAN+rVV10 single point on a slab, with a search for lower electronic states, 2 runs (90 to 104 atoms): 124 to 923 s each on 16 vCPUs (AMD EPYC, Intel Xeon).", "optB88-vdW single point on a slab, with a search for lower electronic states, 2 runs (90 to 104 atoms): 68 to 72 s each on 16 vCPUs (AMD EPYC, Intel Xeon).", "RPBE single point on a slab, with a search for lower electronic states, 2 runs (90 to 104 atoms): 38 to 116 s each on 16 vCPUs (AMD EPYC, Intel Xeon).", "rev-vdW-DF2 force constants of an adsorbate by finite differences in the DFT code, 3 runs (104 atoms): 323 to 1,517 s each on 16 vCPUs (AMD EPYC, Intel Xeon)."]}